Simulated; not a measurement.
{"what": "The passage of one Sr atom through monolayer 1T-PtS₂ with one S vacancy in the upper face.", "series": ["Metals through monolayer 1T-PtS₂ with one S vacancy in the upper face (the metal changes)", "Sr through openings in monolayer 1T-PtS₂ (the opening changes)", "Sr through sheets with one chalcogen vacancy in the upper face (the sheet changes)"], "method": "Plane-wave PAW DFT in our DFT code, with a smooth cutoff about 570 eV, Gaussian smearing of 0.01 eV, a dipole correction and a search for lower electronic states at each minimum and top. Structures, and every value that names no other method, are from r²SCAN+rVV10 on Γ alone, at its own lattice constant. The values of HSE06+rVV10, rev-vdW-DF2, RPBE are single points at those structures, and not their own minima or saddles. HSE06's rVV10 has our DFT code's own fitted damping. RPBE has no dispersion. Each value under energies includes the change that r²SCAN+rVV10 gave on a Γ-centred 3×3 k-mesh. The periodic cell is neutral, with one guest, and the sheet free-standing, with no substrate, metal film or field. Energies are static, with no zero-point or thermal terms, and with collinear spin and no spin–orbit coupling.", "search": "The learned potential PET-MAD-S 1.6 proposed the structures: it dropped the atom on up to ten spots of each face (or of one, where they're alike) and put it at 16 random places in the sheet, all within 2.6 Å of the defect's middle, and relaxed 12 ways through, of which 2 had their minima relaxed in DFT. The minima and tops given here were then relaxed in r²SCAN+rVV10, with every atom free and the cell fixed, the tops by a climbing elastic band. The atom was also dropped into the widest channel in r²SCAN+rVV10 itself. The path is the lowest over all those hops, which may be joined through copies by symmetry. Hops that looked far lower than the highest weren't climbed. No path was tried on which the atom stays behind in place of one of the sheet's, so a lower route may exist.", "lab_check": "The barriers are unchecked, as we found no measured one for a metal's passage through a known opening. Against related measurements, mostly on supported sheets or bulk crystals, r²SCAN+rVV10 missed two of our marks. Taking a top under the free atom's energy plus 0.3 eV as passable, it gave 4 of 5 reported outcomes (3 of them inferred with DFT's help), but not the only one that was blocked, Au at bilayer silica. For K on graphene it gave a binding 46% (0.46 eV) stronger, and a height just over 7% lower, than those on graphite, against marks of 25% and 7%. It met our marks on 6 bond lengths in graphene's holes (1.2% off on average; 4 are EXAFS fits of N-doped carbon powders) and on adatoms' sites and magnetism (5 of 6 right, but not Co's site).", "known_errors": "The search can miss a lower path or minimum. A second one, with other random starts and twice the effort, moved 5 of 58 random cases' barriers by over 0.1 eV: one down by 0.4 eV (53%), and four up by 8 to 14%. Another learned potential led DFT to a barrier over 0.1 eV lower in 2 of 27 (by 4 to 5%), and to such a deeper minimum in 1 of 28 (by 7% of its binding). Cells about twice as large moved 10 barriers by 0.05 eV on average (1.5% of their mean, but 45% of the smallest), and their binding energies by up to 7%, though the cases that depend most on the k-mesh weren't among them. In 4 cases VASP, on the same structures, differed by up to 0.02 eV in the barrier (at most 8%) and up to 0.13 eV in the binding energy (29% of that one).", "definitions": "A minimum counts if the guest has pulled none of the sheet's atoms from its place and lies within 3.4 Å of the defect's axis, or else only where no other was found. A landing is the lowest such one that an atom dropped from that side relaxed into, which can lie within the sheet, or at which the proposed paths stopped at over 1.8 Å from the middle on that side, if the way from there has the same top. A barrier is the path's top over that landing, so it leaves out the energy to get away again afterwards. The binding energy is the free atom's and the empty sheet's, less that of the deepest minimum that counts, which needn't lie on the path. A height is over the sheet's middle plane, as that lies about the atom. The solid metal is fcc Sr.", "empty_sheet": {"cell": "Pt16S31", "unstrained_lattice_constant_A": 3.524, "faces_are_alike": false, "widest_straight_channel_radius_to_the_nuclei_A": 1.98, "cell_moment_muB": {"r²SCAN+rVV10": 0.0, "HSE06+rVV10": 0.0, "rev-vdW-DF2": 0.0, "RPBE": 0.0}, "highest_filled_and_lowest_empty_level_from_the_upper_vacuum_eV": {"r²SCAN+rVV10": [-6.29, -5.02], "HSE06+rVV10": [-6.51, -4.86]}, "about": "This is the lowest form that was found from starts near the plain cut. One whose atoms have hopped to other sites could be lower.", "largest_move_as_the_opening_relaxed_A": 0.09}, "free_atom_moment_muB": {"r²SCAN+rVV10": 0.0, "HSE06+rVV10": 0.0, "rev-vdW-DF2": 0.0, "RPBE": 0.0}, "outcome": "In r²SCAN+rVV10 the cell's moment is 2 μB at the upper landing and 0 at the top, so the barrier assumes that the spin changes freely on the way.", "energies": {"barrier_from_above_eV": {"r²SCAN+rVV10": 3.09, "HSE06+rVV10": 2.92, "rev-vdW-DF2": 2.86, "RPBE": 2.94}, "barrier_from_below_eV": {"r²SCAN+rVV10": 2.96, "HSE06+rVV10": 2.95, "rev-vdW-DF2": 2.77, "RPBE": 2.92}, "binding_energy_eV": {"r²SCAN+rVV10": 4.64, "HSE06+rVV10": 4.53, "rev-vdW-DF2": 3.89, "RPBE": 3.27}, "top_over_the_free_atom_eV": {"r²SCAN+rVV10": -1.55, "HSE06+rVV10": -1.61, "rev-vdW-DF2": -1.03, "RPBE": -0.34}, "deepest_minimum_over_the_solid_metal_eV": {"r²SCAN+rVV10": -2.66}, "top_over_the_solid_metal_eV": {"r²SCAN+rVV10": 0.43}, "deepest_minimum_over_an_adatom_on_the_perfect_sheet_eV": {"r²SCAN+rVV10": -1.6, "HSE06+rVV10": -1.63, "rev-vdW-DF2": -1.39, "RPBE": -1.36}, "top_over_an_adatom_on_the_perfect_sheet_eV": {"r²SCAN+rVV10": 1.49, "HSE06+rVV10": 1.29, "rev-vdW-DF2": 1.47, "RPBE": 1.58}}, "agreement": {"barrier_from_above": "The 4 functionals span 0.23 eV (7% of r²SCAN+rVV10's value), and agree on the sign.", "binding_energy": "The 4 functionals span 1.37 eV (30% of r²SCAN+rVV10's value), and agree on the sign.", "top_over_the_free_atom": "The 4 functionals span 1.27 eV (82% of r²SCAN+rVV10's value), and agree on the sign."}, "rates": {"about": "log₁₀ of the passages a second of an atom at the upper landing, by Arrhenius's law with an assumed, and not calculated, attempt frequency of 10¹³ per second. It leaves out getting away on the far side, and the atom's leaving by easier ways.", "at_100_C": {"r²SCAN+rVV10": -28.7, "HSE06+rVV10": -26.4, "rev-vdW-DF2": -25.6, "RPBE": -26.7, "spread_in_decades": 3.1}, "at_400_C": {"r²SCAN+rVV10": -10.1, "HSE06+rVV10": -8.9, "rev-vdW-DF2": -8.4, "RPBE": -9.0, "spread_in_decades": 1.7}}, "landing_from_above": {"height_A": 2.25, "nearest_neighbours_A": {"Pt": [3.03, 3.03, 3.04]}, "guest_hirshfeld_moment_muB": 0.09, "guest_bader_charge_e": 1.56, "largest_move_of_a_sheet_atom_A": 0.22, "cell_moment_muB": {"r²SCAN+rVV10": 2.0, "HSE06+rVV10": 2.0, "rev-vdW-DF2": 2.0, "RPBE": 2.0}, "highest_filled_and_lowest_empty_level_from_the_upper_vacuum_eV": {"r²SCAN+rVV10": [-4.83, -4.16], "HSE06+rVV10": [-5.26, -4.02]}}, "landing_from_below": {"height_A": -2.95, "nearest_neighbours_A": {"S": [2.75, 2.83, 2.83], "Pt": [3.06]}, "guest_hirshfeld_moment_muB": 0.0, "guest_bader_charge_e": 1.55, "sheet_bonds_opened": ["Pt–S from 2.40 to 3.27 Å"], "largest_move_of_a_sheet_atom_A": 0.74, "cell_moment_muB": {"r²SCAN+rVV10": 0.0, "HSE06+rVV10": 0.0, "rev-vdW-DF2": 0.0, "RPBE": 0.0}, "highest_filled_and_lowest_empty_level_from_the_upper_vacuum_eV": {"r²SCAN+rVV10": [-5.81, -4.97], "HSE06+rVV10": [-6.22, -4.75]}}, "top_of_the_path": {"height_A": -0.23, "nearest_neighbours_A": {"S": [2.72, 2.72, 2.84], "Pt": [2.79, 2.9, 2.9]}, "guest_hirshfeld_moment_muB": 0.0, "guest_bader_charge_e": 1.44, "sheet_bonds_opened": ["Pt–S from 2.34 to 4.67 Å", "Pt–S from 2.34 to 4.67 Å"], "largest_move_of_a_sheet_atom_A": 2.05, "cell_moment_muB": {"r²SCAN+rVV10": 0.0, "HSE06+rVV10": 0.0, "rev-vdW-DF2": 0.0, "RPBE": 0.0}, "highest_filled_and_lowest_empty_level_from_the_upper_vacuum_eV": {"r²SCAN+rVV10": [-5.83, -5.12], "HSE06+rVV10": [-6.23, -4.88]}, "energy_of_bending_the_sheet_alone_eV": 4.9}, "path": {"about": "From above to below, in r²SCAN+rVV10, without the finer mesh. Energies count from the landing from above, and the images' include the smearing's entropy.", "steps": [{"minimum_eV": 0.0, "height_A": 2.25, "nearest_neighbours_A": {"Pt": [3.03, 3.03, 3.04]}}, {"hop": "climbed", "top_eV": 2.53, "images_height_A": [2.25, 2.22, 2.05, 1.99, 1.92], "images_eV": [0.0, 0.2, 1.67, 2.53, 2.42], "images_cell_moment_muB": [2.0, 2.0, 2.0, 0.0, 0.0]}, {"minimum_eV": 2.42, "height_A": 1.92, "nearest_neighbours_A": {"Pt": [2.89, 3.0, 3.0]}}, {"hop": "climbed", "top_eV": 3.09, "images_height_A": [1.92, 1.03, -0.23, -1.73, -2.38, -3.01, -3.21, -2.95, -2.95], "images_eV": [2.42, 2.79, 3.09, 2.8, 2.59, 2.33, 2.34, 0.17, 0.17], "images_cell_moment_muB": [0.0, 0.0, 0.0, 0.0, 0.0, 0.0, 0.0, 0.0, 0.0]}, {"minimum_eV": 0.17, "height_A": -2.95, "nearest_neighbours_A": {"S": [2.75, 2.83, 2.83], "Pt": [3.06]}}], "crosses_this_far_from_the_axis_A": 1.0}, "structures": {"about": "Cartesian positions in Å, from r²SCAN+rVV10, of the guest and of 24 of the sheet's atoms about its way.", "cell": [[14.094, 0.0, 0.0], [-7.047, 12.206, 0.0], [0.0, 0.0, 16.0]], "empty": ["Pt -1.71 0.99 -0.07", "S -1.75 -1.01 -1.29", "Pt -3.51 4.05 0.02", "S -1.72 3.00 1.23", "S -3.53 2.04 -1.23", "Pt 0.00 -1.98 -0.07", "S 1.73 -2.99 1.23", "S 0.00 -4.08 -1.23", "Pt 1.71 0.99 -0.07", "S 3.46 -0.01 1.23", "S 1.75 -1.01 -1.29", "Pt 0.00 4.06 -0.02", "S 1.72 3.00 1.23", "S 0.00 2.02 -1.29", "S -1.77 5.08 -1.25", "Pt 3.51 -2.03 -0.02", "S 3.53 2.04 -1.23", "S 1.77 5.08 -1.25", "Pt -5.26 1.01 0.02", "S -3.46 -0.01 1.23", "S -5.28 -1.01 -1.25", "Pt -3.51 -2.03 -0.02", "S -1.73 -2.99 1.23", "S -3.51 -4.07 -1.25"], "landing_from_above": ["Sr -0.02 -0.01 2.19", "Pt -1.72 1.00 -0.11", "S -1.76 -1.01 -1.32", "Pt -3.53 4.06 0.04", "S -1.72 2.98 1.22", "S -3.71 2.14 -1.32", "Pt 0.00 -1.99 -0.11", "S 1.72 -2.98 1.22", "S 0.00 -4.28 -1.32", "Pt 1.72 0.99 -0.10", "S 3.44 0.00 1.22", "S 1.76 -1.01 -1.31", "Pt 0.00 4.06 -0.02", "S 1.72 2.98 1.22", "S 0.00 2.03 -1.31", "S -1.78 5.08 -1.23", "Pt 3.51 -2.03 -0.02", "S 3.70 2.14 -1.32", "S 1.77 5.08 -1.23", "Pt -5.28 1.03 0.04", "S -3.44 0.00 1.22", "S -5.29 -1.00 -1.23", "Pt -3.51 -2.03 -0.02", "S -1.72 -2.98 1.22", "S -3.51 -4.08 -1.23"], "landing_from_below": ["Sr -1.96 1.13 -2.96", "Pt -1.66 0.96 0.08", "S -1.69 -1.04 -1.17", "Pt -3.56 4.08 -0.09", "S -1.81 3.00 1.17", "S -4.06 2.34 -1.65", "Pt 0.07 -2.04 0.02", "S 1.78 -3.02 1.29", "S 0.01 -4.17 -1.24", "Pt 1.80 0.96 0.02", "S 3.51 -0.03 1.29", "S 1.78 -1.03 -1.18", "Pt 0.00 4.06 0.00", "S 1.74 3.01 1.28", "S 0.06 1.98 -1.17", "S -1.75 5.08 -1.29", "Pt 3.55 -2.05 0.03", "S 3.61 2.07 -1.24", "S 1.77 5.07 -1.22", "Pt -5.31 1.04 -0.09", "S -3.50 0.06 1.17", "S -5.27 -1.02 -1.29", "Pt -3.51 -2.02 0.00", "S -1.73 -3.01 1.28", "S -3.51 -4.07 -1.22"], "top_of_the_path": ["Sr -0.91 0.52 -0.26", "Pt -2.65 1.53 1.66", "S -1.82 -1.62 -1.68", "Pt -3.51 4.17 0.21", "S -1.63 3.55 1.63", "S -3.36 1.94 -0.47", "Pt 0.03 -2.22 -0.26", "S 1.74 -3.02 1.11", "S 0.02 -4.35 -1.50", "Pt 1.94 1.08 -0.26", "S 3.48 0.01 1.11", "S 1.78 -1.03 -1.41", "Pt 0.07 4.12 -0.04", "S 1.84 3.03 1.11", "S 0.49 2.39 -1.68", "S -1.80 5.08 -1.18", "Pt 3.52 -2.03 -0.10", "S 3.77 2.16 -1.50", "S 1.77 5.11 -1.33", "Pt -5.37 0.96 0.21", "S -3.89 -0.36 1.63", "S -5.29 -0.98 -1.18", "Pt -3.53 -2.12 -0.04", "S -1.70 -3.11 1.11", "S -3.54 -4.09 -1.33"]}, "run_times": ["relaxation with r²SCAN+rVV10 in our DFT code (3 atoms): 8 s on 8 vCPUs (AMD EPYC).", "starting structures, relaxed by the learned potential PET-MAD-S 1.6 (47 atoms): 30 s on 4 vCPUs (AMD EPYC).", "r²SCAN+rVV10 relaxations in our DFT code, with searches for lower electronic states, 22 runs (47 to 48 atoms): 68 to 2,302 s each on 16 vCPUs (AMD EPYC, AMD EPYC 9755, Intel Xeon).", "a search for resting places and paths, by the learned potential PET-MAD-S 1.6 (48 atoms): 642 s on 8 vCPUs (AMD EPYC).", "r²SCAN+rVV10 climbing elastic band in our DFT code, with a search for lower electronic states at its top, 4 runs (48 atoms): 1,297 to 2,603 s each on 16 vCPUs (AMD EPYC 9755).", "single points in our DFT code, with searches for lower electronic states, by r²SCAN+rVV10, rev-vdW-DF2, RPBE, 5 runs (1 to 48 atoms): 103 to 3,415 s each on 16 vCPUs (AMD EPYC, AMD EPYC 9755).", "HSE06+rVV10 single point in our DFT code, started from r²SCAN+rVV10's, with searches for lower electronic states, 4 runs (1 to 48 atoms): 17 to 58 s each on one H100.", "single points in our DFT code, with searches for lower electronic states, by r²SCAN+rVV10 (47 atoms): 221 s on 16 vCPUs (AMD EPYC 9755).", "HSE06+rVV10 single point in our DFT code, started from r²SCAN+rVV10's, with searches for lower electronic states (47 atoms): 29 s on one H200.", "r²SCAN+rVV10 relaxation of the solid metal in our DFT code (1 atoms): 65 s on 8 vCPUs (Intel Xeon)."]}